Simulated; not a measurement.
{"formula": "BaHgSe2", "space_group": "Pmc2_1", "property": "the band gap in the modified Becke–Johnson potential, a semilocal stand-in for a hybrid", "method": {"name": "the mBJ potential, starting from the crystal as relaxed in r²SCAN+rVV10", "program": "VASP 6.6.1", "run_in": "mBJ", "in_general": "Tran and Blaha's potential (2009) is made for gaps. It is self-consistent on the ground state's structure and magnetic order, without spin–orbit coupling. In our tests against measured gaps, it erred by 0.2 eV without bias for 29 common s–p semiconductors, where r²SCAN was 0.55 too low. mBJ averaged 0.7 too low for wide-gap insulators, 0.4 for empty d shells and 1.3 for copper(I). Open d shells can be far off. VASP gives the potential and its levels, and our own scripts find the band edges.", "caveats": ["The authors of mBJ fitted its two parameters to the measured band gaps of 23 solids, and this crystal may have been among them."]}, "structure": {"cell": {"a": 4.374, "b": 14.906, "c": 7.608}, "sites": [["Ba", "2a", 0, 0.1012, 0], ["Ba", "2a", 0, 0.3916, 0.3201], ["Hg", "2b", 0.5, 0.1433, 0.5066], ["Hg", "2b", 0.5, 0.3515, 0.8395], ["Se", "2a", 0, 0.2263, 0.621], ["Se", "2b", 0.5, 0.0164, 0.2755], ["Se", "2b", 0.5, 0.2603, 0.1116], ["Se", "2b", 0.5, 0.4701, 0.6113]], "relaxed_in": "r²SCAN+rVV10", "starting_structure": "a measured one from the Crystallography Open Database"}, "values": {"band_gap_in_mBJ_in_eV": 1.42, "excess_of_the_least_direct_gap_over_the_band_gap_in_mBJ_in_eV": 0.05}, "notes_on_the_results": {"notes": ["Band gap in mBJ, by VASP, on the structure that r²SCAN+rVV10 gave: 1.42 eV, indirect, from a point near k = (0.05, 0, 0) to the zone-boundary point k = (0, 0.5, 0). At their nearest, the two edges' k-points lie 0.22 Å⁻¹ apart. The least direct gap is 1.47 eV, at the zone-boundary point k = (0, 0.5, 0). Here k is in the reciprocal axes of the conventional cell.", "The potential's strength c, which follows from the cell's mean of |∇ρ|/ρ, is 1.26. Becke and Johnson's own potential has c = 1.", "Band gap in r²SCAN+rVV10 itself, by our DFT code in the ground state: 1.16 eV, indirect, from a point near k = (0.05, 0, 0) to the zone-boundary point k = (0, 0.5, 0)."]}, "run_times": {"this_calculation": ["VASP, mBJ ground state and band-edge search (16 atoms, 24 k-points): 8.8 min on 16 vCPUs (AMD EPYC)."]}}